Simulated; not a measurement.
{"fragment": "CCHOH", "formula": "C2H2O", "face": "Ir(111)", "about": "Part of a network of reactions for the thermal atomic layer deposition of Ir on itself. The slab was cut from the crystal at rev-vdW-DF2's lattice (a = 3.859 Å), and is 11.1 Å thick, with its lowest 67% of atoms held. In rev-vdW-DF2's tests of this slab with Cl, CO and an adatom, a finer k-mesh than the energies' moved an energy of adsorption by up to 0.02 eV (1.0%), a wider cell (where the site was the same) by 0.05 eV (2.3%), and more held layers by 0.06 eV (2.9%), where the percentages are of those energies' mean size.", "method": "Plane-wave PAW DFT. rev-vdW-DF2 made the structures and vibrations, from starts that learned potentials proposed, and r²SCAN+rVV10, optB88-vdW and RPBE are single points on those structures. optB88-vdW is close kin to rev-vdW-DF2, so their agreement shows little, and RPBE has no dispersion, so it binds large fragments too weakly. A star marks what is adsorbed. Each fragment is alone in its cell on a clean face, where a film that grows is crowded and rough. Energies are electronic, with no zero-point energy unless they say so. The slab is Ir96, with its lowest 64 atoms held, in a cell of 1.03 nm² by 27.5 Å, with a dipole correction. Its k-mesh is 2×2 shifted for structures and 3×3 shifted for energies, which are extrapolated from a Gaussian smearing of 0.2 eV. Each energy had a search for lower electronic states. rev-vdW-DF2's also tested for a magnet, and the other methods have spin only where it found one. Free molecules and solids were relaxed in rev-vdW-DF2 too, in cells and meshes of their own, and each method has one cutoff for them and the slab. Atoms count as bonded within 1.22 times the sum of their covalent radii plus 0.1 Å, and hollows of different stacking aren't told apart. Wavenumbers are with the slab held still, so by the reduced mass the stretch of a bond to one of its atoms is too low, by up to about half where that atom is much the lighter.", "search": "The learned potential PET-MAD relaxed 112 starts, which were made by docking it at random sites. It then tried 64 changes to the lowest. Another learned potential relaxed 144 more starts. DFT relaxed 3 of the proposed structures.", "known_errors": ["Against 9 binding energies of H, O and small molecules on Ru, Rh and Ir, derived from measurements, the mean absolute error was 0.33 eV (29% of the mean size) in rev-vdW-DF2, 0.49 (43%) in r²SCAN+rVV10, 0.33 (29%) in optB88-vdW and 0.29 (25%) in RPBE. In rev-vdW-DF2, all of them were too strong. RPBE's error is mostly that of NH₃ and two alkanes, which it binds too weakly or not at all. In rev-vdW-DF2, 7 differences between them of over 0.2 eV (0.61 on average) were 25% off, and 100% had the right sign. So rev-vdW-DF2 missed our pass mark (0.2 eV and 25%, with differences under 50% off and 85% right in sign). Trends between faces are barely tested. No measured case had a halogen, a precursor or a large ligand, or was on Mo or a compound.", "A random 75 early fragments were searched again, about three times as hard and from another seed. In rev-vdW-DF2 that found a state over 0.1 eV lower (3% of a mean formation energy) in 6 of them, by at most 0.8 eV. The larger ones among them had had about 50 to 65 starts on PET-MAD, where later ones have 112."], "formation_energy_eV": {"reaction": "2 CH4(g) + H2O(g) → CCHOH* + 4 H2(g)", "rev-vdW-DF2": 1.85, "r²SCAN+rVV10": 1.99, "optB88-vdW": 1.92, "RPBE": 2.83, "range": "0.98 eV, 46% of their mean size (0.14 eV without RPBE)", "signs": "agree"}, "in_rev-vdW-DF2": {"bonded": "C to 3 Ir; C to 1 Ir", "bonds_to_the_slab_Å": {"C1–Ir(s)": [2.0, 2.0, 2.09], "C2–Ir(s)": [2.38]}, "own_bonds_Å": {"C1–C2": 1.42, "C2–H3": 1.09, "C2–O4": 1.34, "O4–H5": 0.99}, "bader_charge_e": -0.21, "bader_charges_e": {"C1": -0.38, "C2": 0.57, "H3": 0.1, "O4": -1.06, "H5": 0.56}, "work_function_eV": {"clean": 5.75, "with_it": 5.47}, "d_band_centre_of_the_bonded_atoms_when_clean_eV": -2.13, "largest_move_of_a_slab_atom_Å": 0.11, "wavenumbers_cm-1": "88 106 271 298 407 477 554 683 848 1096 1208 1290 1413 3090 3406", "poses_and_their_eV_above_it_on_the_structures_mesh": [["C to 3 Ir; C to 1 Ir", 0.0], ["C to 3 Ir; C to 1 Ir", 0.05]], "structure_Å": "C1 0.00 0.00 1.29; C2 0.81 -0.51 2.33; H3 1.57 0.11 2.82; O4 0.49 -1.59 3.06; H5 -0.23 -2.07 2.60; Ir(s) -1.36 -0.85 0.09; Ir(s) 0.05 1.60 0.09; Ir(s) 1.48 -0.85 0.08"}, "run_times": ["a search for a fragment's poses with the learned potential PET-MAD (101 atoms): 739 s on 16 vCPUs (AMD EPYC).", "relaxations with a learned potential, and not DFT (101 atoms): 7 s on one shared H100.", "rev-vdW-DF2 relaxation of a slab, 4 runs (96 to 101 atoms): 58 to 449 s each on 16 vCPUs (AMD EPYC).", "rev-vdW-DF2 single point on a slab, with a search for lower electronic states, 3 runs (96 to 101 atoms): 30 to 739 s each on 16 vCPUs (AMD EPYC).", "r²SCAN+rVV10 single point on a slab, with a search for lower electronic states, 2 runs (96 to 101 atoms): 206 to 368 s each on 16 vCPUs (AMD EPYC).", "optB88-vdW single point on a slab, with a search for lower electronic states, 2 runs (96 to 101 atoms): 52 to 125 s each on 16 vCPUs (AMD EPYC).", "RPBE single point on a slab, with a search for lower electronic states, 2 runs (96 to 101 atoms): 39 to 97 s each on 16 vCPUs (AMD EPYC).", "rev-vdW-DF2 force constants of an adsorbate by finite differences in the DFT code (101 atoms): 984 s on 16 vCPUs (AMD EPYC)."]}